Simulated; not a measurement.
{"fragment": "Si2H6", "formula": "Si2H6", "covered_by": "CH3*, 12 in the cell, or 7.9 a nm²", "face": "TaSi₂(10-12)", "about": "Part of a network of reactions for the thermal atomic layer deposition of TaSi2 on itself. The slab was cut from the crystal at rev-vdW-DF2's lattice (a = 4.800, c = 6.586 Å), and is 7.6 Å thick, with its lowest 52% of atoms held and Si outermost. In rev-vdW-DF2 it had the lowest surface energy of 24 endings of 6 low-index faces that aren't polar, each in its smallest cell, at chemical potentials midway between those of the film's equilibria with its two neighbouring solids. In rev-vdW-DF2's tests of this slab with Cl, CO and an adatom, a finer k-mesh than the energies' moved an energy of adsorption by up to 0.009 eV (0.6%), a wider cell (where the site was the same) by 0.01 eV (0.7%), and more held layers by 0.06 eV (3.8%), where the percentages are of those energies' mean size.", "method": "Plane-wave PAW DFT in our DFT code. rev-vdW-DF2 made the structures and vibrations, from starts that learned potentials proposed, and r²SCAN+rVV10, optB88-vdW and RPBE are single points on those structures. optB88-vdW is close kin to rev-vdW-DF2, so their agreement shows little. RPBE has no dispersion, so it binds large fragments too weakly, to the slab and to each other. A star marks what is adsorbed. Energies are electronic, with no zero-point energy unless they say so. PET-MAD ran with D3 dispersion. The slab is Ta27Si60, with its lowest 45 atoms held, in a cell of 1.53 nm² by 27.5 Å, with a dipole correction. Its k-mesh is 2×2 shifted for structures and 3×3 shifted for energies, which are extrapolated from a Gaussian smearing of 0.2 eV. Each energy had a search for lower electronic states. rev-vdW-DF2's also tested for a magnet, and the other methods have spin only where it found one. In a bond or a structure the slab's atoms are marked (s) and the layer's (l), and z is from the slab's highest atom under the layer alone. Atoms count as bonded within 1.22 times the sum of their covalent radii plus 0.1 Å, and hollows of different stacking aren't told apart. Wavenumbers are with the slab held still, so by the reduced mass the stretch of a bond to one of its atoms is too low, by up to about half where that atom is much the lighter. The layer is held still too, so the stretch of a heavy atom's bond to one of its light atoms can be several times too low. The layer's copies are spectators, and whatever the equation names is added to them. Every structure has that same count, which stay whole on the slab but are arranged anew, and its energy is taken against the layer alone, as its own search arranged it, which needn't be the lowest way. What is added can squeeze the spectators into the rest of a small cell, which can cost more than on a wide face at this coverage. Only a metal atom that is added, bare or in a complex, may bond to spectators, and not if one of its ligands is their like. Any other bond to one counts as another species, and so as another step. Whether such a layer would form, or last at a process's temperature, isn't tested here.", "the_layer_alone_in_rev-vdW-DF2": {"copies_by_their_bonds": {"C to 1 Si": 7, "C to 1 Si and 1 Ta; H to 1 Ta": 3, "C to 1 Ta": 2}, "it_rebuilds_the_face": "It moves atoms of the slab by up to about 1.1 Å."}, "known_errors": ["Against 9 binding energies of H, O and small molecules on Ru, Rh and Ir, derived from measurements, the mean absolute error was 0.33 eV (29% of the mean size) in rev-vdW-DF2, 0.49 (43%) in r²SCAN+rVV10, 0.33 (29%) in optB88-vdW and 0.29 (25%) in RPBE. In rev-vdW-DF2, all of them were too strong. RPBE's error is mostly that of NH₃ and two alkanes, which it binds too weakly or not at all. In rev-vdW-DF2, 7 differences between them of over 0.2 eV (0.61 on average) were 25% off, and 100% had the right sign. So rev-vdW-DF2 missed our pass mark (0.2 eV and 25%, with differences under 50% off and 85% right in sign). Trends between faces are barely tested. No measured case had a halogen, a precursor or a large ligand, or was on Mo or a compound.", "That check is of clean faces. Among spectators only two values were checked, water's binding among O on Ru and CO's barrier to burning among O on Rh (with 0.44 of a layer, against the measured 0.5), and the mean absolute error was 0.18 eV (20% of the mean size) in rev-vdW-DF2, 0.33 (37%) in r²SCAN+rVV10, 0.18 (21%) in optB88-vdW and 0.27 (30%) in RPBE. These are too few for a pass.", "A lower arrangement may exist. A fragment that is no step's reactant has seldom had such a start.", "It found one for 1 of the 2 that had none.", "In 14 random cases with no spin in the narrower cells, VASP's r²SCAN+rVV10 gave the saddles' heights over their two ends within 0.008 eV of this program's on average (1.0% of their mean size), and 0.04 eV at worst."], "search": "The learned potential PET-MAD relaxed 112 starts, and then 64 changes to the lowest. The starts brought the free molecule down onto the layer or into a hole in it, or took its poses from the clean face, so a lower form may lie behind a barrier. Some were set aside, as one of the slab's atoms left its site (21 starts); it broke up (12 starts). Another learned potential relaxed the lowest again. DFT relaxed 5 of the proposed structures.", "reaction": "Si2H6(g) → Si2H6*", "its_energy_eV": {"covered": {"rev-vdW-DF2": -0.29, "r²SCAN+rVV10": -0.3, "optB88-vdW": -0.4, "RPBE": 0.22, "range": "0.62 eV, 205% of their mean size (0.11 eV without RPBE)", "signs": "differ, but only by RPBE's"}}, "in_rev-vdW-DF2": {"bonded": "it lies clear of the slab", "bonded_on_the_clean_face": "Si to 1 Si and 2 Ta; H to 1 Ta; Si to 1 Si and 1 Ta; H to 1 Si", "bonds_to_the_slab_Å": "none, and the nearest contact is 4.36 Å", "own_bonds_Å": {"Si1–H2": 1.49, "Si1–H3": 1.49, "Si1–H4": 1.49, "Si1–Si5": 2.35, "Si5–H6": 1.5, "Si5–H7": 1.5, "Si5–H8": 1.49}, "bader_charge_e": -0.0, "bader_charges_e": {"Si1": 1.94, "H2": -0.64, "H3": -0.65, "H4": -0.65, "Si5": 1.94, "H6": -0.65, "H7": -0.65, "H8": -0.64}, "work_function_eV": {"the_layer_alone": 3.86, "with_it": 3.9}, "wavenumbers_cm-1": "31 44 50 59 72 109 163 407 410 422 589 600 814 893 914 915 922 924 2140 2146 2150 2157 2159 2167", "to_the_nearest_spectators_Å": ["H8–H(l) 2.69", "H7–H(l) 2.72", "H8–H(l) 2.74"], "structure_Å": "Si1 0.00 0.00 4.86; H2 1.10 0.93 4.47; H3 0.20 -1.31 4.17; H4 0.09 -0.24 6.33; Si5 -2.10 0.90 4.31; H6 -2.85 1.28 5.55; H7 -2.92 -0.10 3.57; H8 -1.96 2.12 3.46; H(l) -2.31 2.79 0.88; H(l) -2.37 -1.89 1.60; H(l) 0.19 2.75 1.89"}, "notes": ["Si2H6* is bound differently on the clean face (Si to 1 Si and 2 Ta; H to 1 Ta; Si to 1 Si and 1 Ta; H to 1 Si), so the two faces' values are of unlike states."], "doubts": ["Some of these results are doubtful; see the notes after them."], "notes_on_the_results": {"doubts": ["Si2H6*, with the layer, moves an atom of the slab by about 1.09 Å, so it doesn't simply lie on the face as that was cut.", "In rev-vdW-DF2 2 of 5 starts of Si2H6* didn't stay as they were. The lowest of those became SiH3SiH2* + H*, 0.05 eV below the given state, which may be short-lived.", "On PET-MAD 16 of 112 starts of Si2H6* broke up, so it may split where it reaches the slab, as most of those starts put it in a ready hole in the layer. Its state is only the lowest that stayed whole.", "On PET-MAD 13 of 40 starts of Si2H6* on the clean face broke up, so it may split as it lands. Its state is only the lowest that stayed whole."]}, "run_times": ["a search for a fragment's layers with the learned potential PET-MAD (167 atoms): 6,184 s on 16 vCPUs (AMD EPYC).", "anneals by molecular dynamics, and relaxations with a learned potential, and not DFT (135 atoms): 141 s on one shared H100.", "relaxations with a learned potential, and not DFT, 2 runs (135 to 143 atoms): 2 s each on one shared H100.", "rev-vdW-DF2 relaxation of a slab in our DFT code, 9 runs (135 to 143 atoms): 178 to 865 s each on 16 vCPUs (AMD EPYC, Intel Xeon).", "rev-vdW-DF2 single point on a slab in our DFT code, with a search for lower electronic states, 6 runs (135 to 143 atoms): 43 to 1,307 s each on 16 vCPUs (AMD EPYC, Intel Xeon).", "a search for a fragment's poses with the learned potential PET-MAD (95 atoms): 487 s on 16 vCPUs (AMD EPYC).", "a search for a fragment's poses among spectators with the learned potential PET-MAD (143 atoms): 1,889 s on 16 vCPUs (AMD EPYC).", "r²SCAN+rVV10 single point on a slab in our DFT code, with a search for lower electronic states, 4 runs (135 to 143 atoms): 190 to 793 s each on 16 vCPUs (AMD EPYC, Intel Xeon).", "optB88-vdW single point on a slab in our DFT code, with a search for lower electronic states, 4 runs (135 to 143 atoms): 71 to 169 s each on 16 vCPUs (AMD EPYC, Intel Xeon).", "RPBE single point on a slab in our DFT code, with a search for lower electronic states, 4 runs (135 to 143 atoms): 81 to 139 s each on 16 vCPUs (AMD EPYC, Intel Xeon).", "rev-vdW-DF2 force constants of an adsorbate by finite differences in our DFT code, 2 runs (143 atoms): 519 to 637 s each on 16 vCPUs (AMD EPYC).", "rev-vdW-DF2 relaxation with a molecule's height held in our DFT code, with the learned potential PET-MAD choosing the steps, 2 runs (143 atoms): 214 to 268 s each on 16 vCPUs (AMD EPYC)."]}